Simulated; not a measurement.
{"formula": "LaYAg4", "space_group": "Cmmm", "property": "Bader charges", "method": {"name": "r²SCAN, with Bader's analysis of the density", "program": "our DFT code", "known_error": "In our tests on over 100 crystals, our DFT code's and VASP's mean charges of an element differed by 0.01 e in the median, and by about 0.3 e at most, in perchlorates, where our DFT code's match a calculation with all the electrons."}, "notes": ["A Bader charge is not an oxidation state: in a salt it's usually smaller, and in an alloy it also counts how the atoms share the space.", "Our own script averages the atoms' charges, and gives any maximum of the density on a bond between two like atoms of a non-metal or metalloid to those atoms.", "Electrons between the atoms, as in an electride, count as an atom's unless the density has a maximum there."], "structure": {"cell": {"a": 5.386, "b": 9.45, "c": 5.367}, "sites": [["La", "2a", 0, 0, 0], ["Y", "2c", 0.5, 0, 0.5], ["Ag", "4i", 0, 0.3304, 0], ["Ag", "4j", 0, 0.1791, 0.5]], "relaxed_in": "r²SCAN", "starting_structure": "a calculated one from the Alexandria database"}, "values": {"mean_charges_e": {"La": 1.42, "Y": 1.66, "Ag": -0.77}, "mean_basin_volumes_Å3": {"La": 21.9, "Y": 16.6, "Ag": 24.5}}, "ground_state": {"method": "r²SCAN", "program": "our DFT code", "energy_above_hull_meV_per_atom": 52, "magnetic_order": "none"}, "run_times": {"this_property": ["Our DFT code, r²SCAN single point with Bader charges (6 atoms, 672 k-points): 25 s on 4 vCPUs (AMD EPYC)."]}}